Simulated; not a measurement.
{"conductor": "Al3Li (L12)", "grain_boundary": "asymmetric 61.9° boundary (1 -5 5)/(-7 -1 1) (Σ17)", "series": ["Asymmetric high-angle grain boundaries in Al3Li (L12)", "The asymmetric 61.9° boundary (1 -5 5)/(-7 -1 1) (Σ17) in cubic conductors"], "method_of_the_energies": "Plane-wave PAW DFT in our DFT code, at 0 K, without vibrations or spin–orbit coupling. The periodic cell has 212 atoms, and two boundaries about 15 Å apart, which an inversion makes alike. r²SCAN relaxed its atoms (to 0.015 eV/Å, on a coarser mesh, and without the program's test for saddles) and its third vector. The energies are single points on a mesh of 84 k-points in the whole zone, in 2 layers along the normal, with a Gaussian smearing of 0.15 eV extrapolated to none, and with the search for lower electronic states on. Those in PBEsol and RPBE are on r²SCAN's structures, scaled evenly to each method's own bulk volume. The plane waves fade out smoothly around 450 eV in r²SCAN, 450 eV in PBEsol and 450 eV in RPBE. The boundary's energy is the excess over the perfect crystal, on the same k-points in the plane, so that much of their error cancels.", "method_of_the_resistance": "Landauer transmission at zero bias between two semi-infinite perfect crystals, from plane-wave PAW DFT in our DFT code, in r²SCAN, PBEsol and LAK (the meta-GGA of Lebeda, Aschebrock and Kümmel), all on one structure. The junction's potential comes from a slab of 324 atoms, with about 15 Å or more of each crystal, k-points that span 38 Å or more, a Gaussian smearing of 0.1 eV and no search for lower electronic states. Each crystal's potential comes from a bulk run of its own. The plane waves fade out smoothly around 300 eV in r²SCAN, 300 eV in PBEsol and 570 eV in LAK. The conductance per area, G, is averaged over the electrons' energies at 300 K, with the atoms at rest, and is summed over 56 inequivalent k-points in r²SCAN, on a fixed mesh of 18×6. With G₁ and G₂ the perfect crystals' ballistic conductances, the specific resistance is 1/G − (1/G₁ + 1/G₂)/2, a formula that takes the arriving electrons' directions to be randomised. 1 fΩ m² is 10⁻¹⁵ Ω m². The junction is one boundary of the periodic cell, cut midway to the next on each side, and not relaxed again. The program's second, refined self-consistent run was left out.", "structure_found_by": "Learned potentials only proposed the structures. 4 independent searches, and one more from their best, made 15,183 trials on the learned NEP89 and PET-MAD-XS, many with annealing, that varied the grains' slide and the boundary's number of atoms, and exchanged unlike atoms, at the crystal's own composition. The learned PET-MAD ranked the best, and another learned potential annealed the lowest again. r²SCAN relaxed 15 candidates, and this is the lowest that ended soundly, as the relaxation's mesh ranked them. No larger repeat was tried, and the search kept the boundary to a layer about 10 Å thick.", "tests": "These tests began from our usual meshes, which have a single layer of k-points along the normal. We tested one randomly drawn high-angle boundary in each of nine conductors, in r²SCAN. Grains about 1.7 times as thick changed the energy by at most 3%. Outside MoSi2, they changed the resistance by 4% in Cu and by under 2% in the rest. In six, 18 Å of each crystal in place of 11, and a finer sum over k-points, each changed the resistance by under 1%. MoSi2's changed by 7% with a longer slab and by 2% with a finer sum. Searches twice as long, from other seeds, changed the energy by at most 1.9% for eight boundaries in elemental metals and eight in compounds, but two of their resistances by 5 and 9%. For one boundary each in CoAl, RhAl, IrAl, NiSi and NiSi2, 22 Å of each crystal in place of 15 changed the resistance by at most 0.4%, though a crystal's potential had strayed by up to 0.5 eV. On 15 ordered grain boundaries in 11 conductors, 25 Å of each crystal in the slab changed the resistance by at most 0.5%. As a second code, SIESTA with TBtrans repeated 21 of our smaller general boundaries and faults in PBEsol, on the same structures and by the same formula. Of those, 9 had guests, and all were drawn at random. Our DFT code's whole resistance differed from SIESTA's by a median 0.9%, and by at most 19%.", "lab_check": "We found no usable measurement of the resistance of a boundary or fault in such a compound. On elemental metals' clean boundaries this method missed its lab check, as in earlier studies, since real polycrystals resisted up to several times as much. These energies haven't been compared with measurements.", "geometry": {"chosen": "At random, from the boundaries with unlike planes on the two sides that fit a small periodic cell, are turned by over 15° and lie over 10° from a symmetric one, leaving out those near Σ3 to Σ11. It stands for a general boundary, but isn't a draw from a real film's.", "lower grain": {"plane": "(1 -5 5)", "along_x": "[0 -1 -1]"}, "upper grain": {"plane": "(-7 -1 1)", "along_x": "[0 -1 -1]"}, "disorientation_deg": 61.9, "that_smallest_equivalent_rotation's_axis_from_the_boundary's_normal_deg": 37, "sigma": 17, "largest_strain_of_either_grain_in_the_plane_percent": 0.0, "r²SCAN_lattice_constants_A": [4.001, 4.001, 4.001]}, "energy_J_m2": {"r²SCAN": 0.45, "PBEsol": 0.44, "RPBE": 0.4}, "resistance": {"r²SCAN": {"specific_resistance_fOhm_m2": 0.843, "conductance_per_fOhm_m2": 0.5208, "perfect_crystal's_ballistic_conductance_per_fOhm_m2": 0.928, "percent_of_channels_reflected": 43.9, "percent_that_must_reflect_for_want_of_a_channel_at_the_same_wavevector_of_this_cell": 5.0, "change_in_the_resistance_on_every_other_k_point_percent": -0.3}, "PBEsol": {"specific_resistance_fOhm_m2": 0.786, "conductance_per_fOhm_m2": 0.5439, "perfect_crystal's_ballistic_conductance_per_fOhm_m2": 0.95, "percent_of_channels_reflected": 42.7, "percent_that_must_reflect_for_want_of_a_channel_at_the_same_wavevector_of_this_cell": 5.0, "change_in_the_resistance_on_every_other_k_point_percent": -0.7}, "LAK": {"specific_resistance_fOhm_m2": 0.892, "conductance_per_fOhm_m2": 0.5021, "perfect_crystal's_ballistic_conductance_per_fOhm_m2": 0.91, "percent_of_channels_reflected": 44.8, "percent_that_must_reflect_for_want_of_a_channel_at_the_same_wavevector_of_this_cell": 5.0, "change_in_the_resistance_on_every_other_k_point_percent": -0.2}}, "its_range_across_methods_as_percent_of_their_mean": 12.7, "resistivity_that_one_such_boundary_across_a_line_every_10_nm_would_add_uOhm_cm": {"r²SCAN": 8.43, "PBEsol": 7.86, "LAK": 8.92}, "resistance_over_that_of_a_wall_that_scatters_every_electron_at_random": {"r²SCAN": 0.78, "PBEsol": 0.75, "LAK": 0.81}, "copper_by_the_same_methods": {"of": "the same boundary", "specific_resistance_fOhm_m2": {"r²SCAN": 0.145, "PBEsol": 0.145, "LAK": 0.148}, "this_one's_over_that": {"r²SCAN": 5.8, "PBEsol": 5.4, "LAK": 6.0}}, "another_form_of_this_boundary": {"about": "In r²SCAN, the highest form on which one of the searches ended, as the relaxation's mesh ranked them.", "energy_J_m2": 0.46, "specific_resistance_fOhm_m2": 0.86}, "the_boundary": {"about": "In r²SCAN, against the perfect crystal with as many atoms. An atom is disturbed if its dozen or so nearest neighbours lie, as a root mean square, over 0.28 Å from their places on either side, where one of the wrong element counts as missing.", "repeat's_area_A2": 114.3, "excess_volume_A3_per_A2": 0.25, "disturbed_atoms_per_nm2": 35.9, "thickness_of_their_layer_A": 7.0, "change_in_pairs_within_3.42_A_per_nm2": {"Li–Li": 5.2, "Li–Al": -14.9, "Al–Al": -0.9}, "shortest_distances_A": {"Li–Li": {"here": 2.71, "in_the_bulk": 4.0}, "Li–Al": {"here": 2.66, "in_the_bulk": 2.83}, "Al–Al": {"here": 2.69, "in_the_bulk": 2.83}}, "roomiest_hole's_distance_to_its_atoms_A": {"here": 2.32, "in_the_bulk": 2.0}}, "structure": {"repeat_in_the_plane_A": [[5.6582, 0.0, 0.0], [2.8291, 20.2038, 0.0]], "lower_crystal": {"fills_the_heights_below_A": -0.28, "vectors_A": [[-5.6582, 0.0, 0.0], [-2.8291, -20.2038, 0.0], [0.0, 3.9615, 0.5602]], "atoms_A": [["Li", 1.415, 10.102, 0.0], ["Al", 0.0, 12.281, -1.12], ["Al", 0.0, 11.885, 1.681], ["Al", -1.415, 10.102, 0.0]]}, "atoms_between_A": [["Li", 1.415, 10.102, 0.0], ["Al", 4.244, 10.102, 0.0], ["Al", 2.829, 0.0, 0.0], ["Al", 0.0, 0.0, 0.0], ["Al", 5.659, 3.962, 0.552], ["Al", 2.829, 3.962, 0.552], ["Li", 7.073, 14.053, 0.586], ["Al", 4.244, 14.052, 0.585], ["Al", 2.829, 7.917, 1.089], ["Al", 5.659, 7.917, 1.089], ["Li", 7.073, 18.031, 1.106], ["Al", 4.245, 18.026, 1.106], ["Al", 1.415, 1.795, 1.69], ["Li", 4.244, 1.797, 1.701], ["Al", 2.833, 11.887, 1.753], ["Al", 5.656, 11.888, 1.754], ["Al", 1.415, 5.726, 2.214], ["Li", 4.245, 5.716, 2.231], ["Al", 5.662, 15.834, 2.234], ["Al", 2.827, 15.834, 2.235], ["Al", 5.664, 19.827, 2.776], ["Al", 2.824, 19.828, 2.778], ["Li", 4.244, 9.704, 2.788], ["Al", 1.414, 9.709, 2.792], ["Al", 2.838, 3.558, 3.369], ["Al", 5.65, 3.558, 3.369], ["Li", 4.244, 13.67, 3.402], ["Al", 7.073, 13.682, 3.409], ["Li", 4.245, 17.617, 3.819], ["Al", 7.074, 17.639, 3.859], ["Al", 5.654, 7.477, 3.865], ["Al", 2.835, 7.476, 3.865], ["Li", 1.416, 1.365, 4.537], ["Al", 4.246, 1.373, 4.551], ["Al", 5.663, 11.521, 4.625], ["Al", 2.827, 11.521, 4.625], ["Al", 5.645, 15.553, 5.034], ["Al", 2.845, 15.552, 5.034], ["Li", 1.415, 5.391, 5.068], ["Al", 4.245, 5.353, 5.111], ["Li", 1.415, 9.233, 5.445], ["Al", 4.245, 9.242, 5.449], ["Al", 2.822, 19.301, 5.493], ["Al", 5.668, 19.3, 5.493], ["Al", 2.839, 3.225, 6.134], ["Al", 5.651, 3.225, 6.134], ["Al", 4.245, 13.485, 6.196], ["Li", 7.074, 13.527, 6.205], ["Al", 2.832, 7.145, 6.732], ["Al", 5.657, 7.145, 6.732], ["Al", 7.074, 17.117, 6.827], ["Al", 4.245, 17.156, 6.872], ["Li", 4.245, 19.865, 7.674], ["Al", 2.843, 9.753, 7.683], ["Al", 5.646, 9.753, 7.684], ["Al", 7.075, 19.825, 7.755], ["Al", 2.835, 12.399, 8.222], ["Al", 5.653, 12.399, 8.222], ["Al", 4.245, 2.296, 8.27], ["Li", 1.416, 2.302, 8.283], ["Li", 1.415, 5.045, 8.302], ["Li", 4.244, 5.085, 8.33], ["Al", 5.66, 15.198, 8.376], ["Al", 2.83, 15.198, 8.377], ["Li", 1.415, 7.832, 9.139], ["Al", 4.245, 7.828, 9.141], ["Al", 5.646, 17.975, 9.192], ["Al", 2.843, 17.976, 9.193], ["Al", 7.073, 10.651, 9.853], ["Li", 4.244, 10.645, 9.868], ["Al", 2.807, 0.54, 9.918], ["Al", 5.683, 0.539, 9.917], ["Al", 4.244, 13.479, 10.306], ["Li", 7.072, 13.505, 10.311], ["Al", 2.824, 3.366, 10.381], ["Al", 5.666, 3.365, 10.382], ["Al", 7.073, 16.22, 10.805], ["Al", 2.824, 6.077, 10.841], ["Li", 4.243, 16.18, 10.843], ["Al", 5.666, 6.078, 10.843], ["Al", 2.834, 8.839, 11.44], ["Al", 5.654, 8.839, 11.44], ["Al", 4.244, 18.928, 11.487], ["Li", 7.073, 18.973, 11.501], ["Al", 5.654, 11.675, 12.019], ["Al", 2.833, 11.675, 12.019], ["Al", 4.244, 1.588, 12.047], ["Li", 1.416, 1.579, 12.098], ["Al", 5.657, 14.439, 12.552], ["Al", 2.828, 14.438, 12.552], ["Li", 4.244, 4.326, 12.6], ["Al", 1.415, 4.336, 12.627], ["Al", 4.244, 7.062, 13.091], ["Li", 1.415, 7.078, 13.12], ["Al", 2.822, 17.181, 13.127], ["Al", 5.665, 17.181, 13.128], ["Li", 4.244, 9.85, 13.657], ["Al", 1.415, 9.861, 13.663], ["Al", 2.829, 19.966, 13.72], ["Al", 5.659, 19.965, 13.72], ["Li", 7.072, 12.649, 14.24], ["Al", 4.243, 12.652, 14.241], ["Al", 2.832, 2.544, 14.31], ["Al", 5.656, 2.543, 14.31], ["Li", 4.243, 15.417, 14.808], ["Al", 7.072, 15.422, 14.814], ["Al", 2.836, 5.317, 14.847], ["Al", 5.651, 5.318, 14.847]], "upper_crystal": {"fills_the_heights_above_A": 15.1, "vectors_A": [[-5.6582, 0.0, 0.0], [-2.8291, -20.2038, 0.0], [2.8291, 2.7731, 0.5602]], "atoms_A": [["Li", 4.243, 3.526, 16.5], ["Al", 2.829, 2.536, 14.259], ["Al", 2.829, 5.309, 14.82], ["Al", 1.414, 3.526, 16.5]]}}, "run_times": ["r²SCAN relaxation of the bulk, in our DFT code (4 atoms): 6 s on one H100.", "search for the boundary's low forms, on the learned potentials NEP89, PET-MAD-XS and PET-MAD, 5 runs: 5,454 to 5,487 s each on 32 vCPUs (AMD EPYC).", "anneals by molecular dynamics, and relaxations with a learned potential, and not DFT, 3 runs (212 to 224 atoms): 400 to 727 s each on one shared H100.", "r²SCAN relaxation of a form of the boundary, in our DFT code, 15 runs (212 to 224 atoms): 208 to 1,373 s each on 16 vCPUs (AMD EPYC, Intel Xeon).", "r²SCAN single points of the grains' perfect crystals, in our DFT code (4 atoms): 12 s on 16 vCPUs (AMD EPYC).", "r²SCAN single point of the bicrystal, in our DFT code, 2 runs (212 to 220 atoms): 35 to 39 s each on one H100.", "r²SCAN single points of the grains' perfect crystals, in our DFT code (4 atoms): 15 s on one H100.", "PBEsol relaxation of the bulk, in our DFT code (4 atoms): 7 s on one H100.", "PBEsol single point of the bicrystal, in our DFT code (212 atoms): 24 s on one H100.", "PBEsol single points of the grains' perfect crystals, in our DFT code (4 atoms): 20 s on one H100.", "RPBE relaxation of the bulk, in our DFT code (4 atoms): 7 s on one H100.", "RPBE single point of the bicrystal, in our DFT code (212 atoms): 26 s on one H100.", "RPBE single points of the grains' perfect crystals, in our DFT code (4 atoms): 14 s on one H100.", "r²SCAN transmission in our DFT code, 2 runs (324 to 328 atoms): 99 to 104 s each on one H100.", "PBEsol transmission in our DFT code (324 atoms): 98 s on one H100.", "LAK transmission in our DFT code (324 atoms): 192 s on one H100."]}